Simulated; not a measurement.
{"property": "hyperfine couplings of a paramagnetic defect, as ESR and ENDOR would see them", "host": "4H-SiC", "formula": "SiC", "defect": "an interstitial Mo", "symbol": "Mo_i", "charge": 2, "spin_S": "1", "method": "Every coupling is calculated by DFT, and not measured, in the plane-wave PAW program VASP 6.6.1 (a patched build), with the tensors as in Szász, Hornos, Marsman and Gali (Phys. Rev. B 88, 075202). Each is under its method's name: the screened hybrid HSE06; DD-PBE0, an unscreened hybrid with a share of 1/ε∞ = 0.151 of exact exchange (with ε∞ from r²SCAN in our DFT code); the meta-GGA r²SCAN; or the GGA PBEsol. With less exact exchange a trapped carrier tends to spread further. The cell has 160 sites, on r²SCAN's lattice from our DFT code, with the Γ point alone, a cutoff of 400 eV and the PAW files C, Mo_sv_GW and Si_GW. The starting structure and the spin came from an earlier search over sites, shapes and spins, in r²SCAN and HSE06 in our DFT code. HSE06 relaxed it at that spin, aiming at forces under 0.05 eV/Å. Each method was then made self-consistent at that one structure and spin, from HSE06's orbitals. To show the one k-point's error, which is probably smaller in the hybrids, PBEsol was also run on a 2×2×2 Monkhorst–Pack mesh. The contact term includes VASP's perturbative term for the core's polarisation at C and Mo, which VASP finds with a GGA's potential in every method. It leaves out the frozen core's polarisation at Si. No zero-field splitting is given, since this method can't give one for spins on heavier atoms or on separate anions. The calculation is scalar-relativistic, with no spin–orbit coupling, and so has no g shift and no orbital term. It has no vibrations either. Nuclear spins, moments and abundances are from EasySpin's table, after Stone (IAEA INDC(NDS)-0658 and 0650).", "lab_check": "For transition-metal guests' own nuclei, the method missed its check against 28 measured couplings: HSE06's median error in a coupling's size was 39%, with 8 within 30%. DD-PBE0's was 39%, r²SCAN's 51% and PBEsol's 48%. Even the 16 d³ and d⁵ ions of V to Fe, which have little orbital moment, were all too small in size in HSE06, by 30 to 57%. The 5 d⁷ and d⁸ ions of Co, Ni and Cu, whose orbital term is left out, were all too large, by 15 to 216%. For nuclei other than transition-metal guests' own, the method passed its check against 73 measured couplings of 45 centres: HSE06's median error in a coupling's size was 7%, with 65 within 30%. DD-PBE0's was 7%, r²SCAN's 10% and PBEsol's 19%. HSE06's median error in 16 measured quadrupole couplings' sizes was 8%, and 58 of 71 centres had the point group of their source's model. Signs weren't checked, and many of the measured values were read from abstracts or from others' tables. Another 8 measured centres have no finished calculation.", "known_error": "In tests in HSE06 on a few centres, the largest coupling of the atom with the most spin changed by up to 7% in a cell twice as large (5 centres, in SiC, AlN, Si₃N₄ and HfO₂), by up to 3% with a higher cutoff and finer grids (9 centres), and by under 1% when relaxed further (10). In the first two of those tests, weaker couplings changed by up to 11% and 6%. All of those were at the Γ point. For five more centres in smaller cells of InGaZnO₄, In₂O₃ and ZnO, three of them at a mean-value point, the higher cutoff and finer grids changed none by over 4%. In narrower gaps the spin reaches further, and the errors are larger: for Se⁺ in Si, in PBEsol, 512 sites on a mesh changed the nearest Si's coupling by about 20%, and a weaker one by over a factor of two. Each PAW file was tested on a few small radicals or free ions, against all-electron X2C in PySCF in the same functional, with the coupling's operator by our own code. Each isotope below has VASP's error in a for the worst test with s-like spin, and for the worst with pure p or d spin, whose a comes from polarisation alone, where there was such a test. Those errors are percentages of the all-electron HSE06 value, and a positive one lies on the side away from zero. With p or d spin, much of r²SCAN's and PBEsol's difference from HSE06 in a is this error in the core's treatment, so b and the atoms' spins compare the functionals more fairly. The field gradients weren't tested in that way. Quadrupole couplings of B, Zn, Ga, Ge and In may be somewhat off. Searching 47 defects again, with three times the random moves, found a state that was over 0.1 eV lower at 5 of their 154 stable charges (3%), all in oxides.", "definitions": "Couplings are for H = S·A·I, with the state's whole spin S, and include the sign of the isotope's magnetic moment. The isotropic part a is the contact term. The axial part b is half of the dipolar principal value of largest size, so an axial tensor has a + 2b along its axis and a − b across it. At g = 2, 28.0 MHz splits a line by 1 mT. Vzz is the electric field gradient's principal value of largest size, and η is |Vxx − Vyy|/|Vzz|. In the methods other than HSE06, b and Vzz are from the principal values whose axes lie nearest to HSE06's. An atom's spin is the net spin, in electrons, of all the space that is nearer to it than to any other atom, so a vacancy's is shared among its neighbours. The parts by angular momentum are those within its PAW sphere, which misses much of a diffuse orbital and can take in some of a neighbour's. Places are in Å from the defect's middle. They and the axes are in the Cartesian frame of the primitive cell below. A small v is a vacancy.", "notes": ["Another state, with S = 0, was relaxed too, and in HSE06 lies 0.06 eV above this one, which is too close to tell which is the ground state.", "Spin lies in the d shell of Mo. Except in high-spin d⁵ and octahedral d³, the missing orbital term can change its couplings by up to a factor of three, or even their sign.", "A list of an atom's neighbours stops at twelve, so more can lie within its range of lengths."], "structure_in_HSE06": {"in_words": "One Mo lies between the sites, with 6 C at 2.13 to 2.30 Å and 6 Si at 2.20 to 2.57 Å.", "atoms_as_element_x_y_z_spin": ["Mo 0.00 0.00 0.00 1.09", "C 1.57 0.91 1.12 0.18", "C -0.02 -1.86 1.11 0.11", "C -1.62 0.92 1.12 0.11", "Si 1.72 1.00 -0.94 0.02", "Si -1.76 1.03 -0.91 0.04", "Si 0.01 -2.04 -0.92 0.04", "C -1.56 -0.90 -1.43 0.05", "C 1.53 -0.93 -1.44 0.02", "C -0.03 1.80 -1.44 0.02", "Si 1.59 -0.95 1.77 0.02", "Si -0.03 1.86 1.77 0.02", "Si -1.63 -0.94 1.76 0.01"]}, "spin_on_all_atoms_by_element": {"HSE06": {"C": 0.67, "Mo": 1.09, "Si": 0.24}, "DD-PBE0": {"C": 0.7, "Mo": 1.04, "Si": 0.27}, "r²SCAN": {"C": 0.72, "Mo": 1.03, "Si": 0.25}, "PBEsol": {"C": 0.76, "Mo": 0.91, "Si": 0.33}, "PBEsol on the mesh": {"C": 0.74, "Mo": 0.92, "Si": 0.34}}, "isotopes": {"⁹⁵Mo": {"I": "5/2", "γ/2π_MHz/T": -2.788, "Q_barn": -0.022, "natural_abundance_percent": 15.92, "tests_on_radicals": {"with pure d spin": {"all_electron_a_in_HSE06_MHz": 182, "VASP's_error_percent": {"HSE06": -7, "r²SCAN": -14, "PBEsol": -7}}}}, "²⁹Si": {"I": "1/2", "γ/2π_MHz/T": -8.465, "natural_abundance_percent": 4.6832, "tests_on_radicals": {"with s-like spin": {"all_electron_a_in_HSE06_MHz": -416, "VASP's_error_percent": {"HSE06": 1, "r²SCAN": -5, "PBEsol": 2}}, "with pure p spin": {"all_electron_a_in_HSE06_MHz": -145, "VASP's_error_percent": {"HSE06": 3, "r²SCAN": -15, "PBEsol": 8}}, "VASP's_error_in_b_in_HSE06_percent": -1}}, "¹³C": {"I": "1/2", "γ/2π_MHz/T": 10.708, "natural_abundance_percent": 1.07, "tests_on_radicals": {"with s-like spin": {"all_electron_a_in_HSE06_MHz": 288, "VASP's_error_percent": {"HSE06": 1, "r²SCAN": 9, "PBEsol": 5}}, "with pure p spin": {"all_electron_a_in_HSE06_MHz": 83.2, "VASP's_error_percent": {"HSE06": 5, "r²SCAN": 40, "PBEsol": 19}}, "VASP's_error_in_b_in_HSE06_percent": 3}}}, "about_the_shells": "No symmetry was imposed on the runs. The approximate point group has those of the crystal's operations that keep the nearby atoms within 0.07 Å (0.2 Å in a flexible network, if its bonds match), and the main spins and their couplings within 15%, in HSE06 or on a mesh if one was run. Spins and tensors are averaged over it, since the supercell and its k-point often have less symmetry than the defect. Where they split like nuclei by more than that, the group found is too low. A shell is the nuclei of one element that lie about as far from the defect's middle and whose principal values match within about 5% of the largest, by symmetry or by chance. Its values are their mean, and its place, neighbours and axis are those of one of them. Only the defect's own atoms, those with the most spin and the most strongly coupled are given, and none that lies nearly as close to the defect's image in the next cell. The values are for one frozen structure, whose spin can be gathered on fewer atoms than ESR finds. A real centre that hops or tunnels between like distortions shows their average, and one on another of the host's sites may differ.", "approximate_point_group": "Cs", "shells": [{"nucleus": "⁹⁵Mo", "count": 1, "role": "the defect's own and the one with the most spin in HSE06", "place_Å": "0.00 0.00 0.00", "neighbours": "6 C at 2.13 to 2.30 Å and 6 Si at 2.20 to 2.57 Å", "spin_on_each_atom": {"HSE06": 1.088, "DD-PBE0": 1.036, "r²SCAN": 1.035, "PBEsol": 0.907, "PBEsol on the mesh": 0.922}, "spin_in_its_sphere_in_HSE06": {"s": 0.005, "p": 0.001, "d": 0.966, "f": 0.001}, "isotropic_a_MHz": {"HSE06": 53.1, "DD-PBE0": 48.1, "r²SCAN": 49.3, "PBEsol": 32.9, "PBEsol on the mesh": 33.6}, "core's_part_of_a_in_HSE06_MHz": 10.4, "axial_b_MHz": {"HSE06": -9.91, "DD-PBE0": -9.6, "r²SCAN": -8.64, "PBEsol": -8.83, "PBEsol on the mesh": -8.73}, "principal_values_in_HSE06_MHz": [67.0, 59.0, 33.3], "axis_of_b_in_HSE06": "0.41 0.24 0.88", "quadrupole_coupling_eQVzz/h_MHz": {"HSE06": -3.48, "DD-PBE0": -3.44, "r²SCAN": -3.19, "PBEsol": -3.35, "PBEsol on the mesh": -3.24}, "η_in_HSE06": 0.6}, {"nucleus": "²⁹Si", "count": 2, "place_Å": "0.01 -2.04 -0.92", "from_the_nearest_atom_with_the_most_spin_Å": 2.24, "neighbours": "4 C at 1.76 to 2.04 Å and 1 Mo at 2.24 Å", "spin_on_each_atom": {"HSE06": 0.045, "DD-PBE0": 0.047, "r²SCAN": 0.045, "PBEsol": 0.05, "PBEsol on the mesh": 0.054}, "spin_in_its_sphere_in_HSE06": {"s": -0.003, "p": 0.002, "d": 0.02}, "isotropic_a_MHz": {"HSE06": 16.1, "DD-PBE0": 12.9, "r²SCAN": 13.1, "PBEsol": 5.15, "PBEsol on the mesh": 5.27}, "axial_b_MHz": {"HSE06": 1.07, "DD-PBE0": 1.1, "r²SCAN": 1.08, "PBEsol": 1.15, "PBEsol on the mesh": 1.21}, "principal_values_in_HSE06_MHz": [18.2, 15.8, 14.3], "axis_of_b_in_HSE06": "0.99 -0.14 0.05"}, {"nucleus": "²⁹Si", "count": 1, "place_Å": "1.72 1.00 -0.94", "from_the_nearest_atom_with_the_most_spin_Å": 2.2, "neighbours": "4 C at 1.77 to 2.07 Å and 1 Mo at 2.20 Å", "spin_on_each_atom": {"HSE06": 0.021, "DD-PBE0": 0.024, "r²SCAN": 0.02, "PBEsol": 0.03, "PBEsol on the mesh": 0.028}, "spin_in_its_sphere_in_HSE06": {"s": -0.003, "d": 0.006}, "isotropic_a_MHz": {"HSE06": 12.4, "DD-PBE0": 11.2, "r²SCAN": 11.2, "PBEsol": 7.89, "PBEsol on the mesh": 7.36}, "axial_b_MHz": {"HSE06": -0.77, "DD-PBE0": -0.76, "r²SCAN": -0.82, "PBEsol": -0.77, "PBEsol on the mesh": -0.8}, "principal_values_in_HSE06_MHz": [13.3, 13.1, 10.9], "axis_of_b_in_HSE06": "0.76 0.44 0.49"}, {"nucleus": "¹³C", "count": 2, "place_Å": "-0.02 -1.86 1.11", "from_the_nearest_atom_with_the_most_spin_Å": 2.17, "neighbours": "4 Si at 1.85 to 2.04 Å and 1 Mo at 2.17 Å", "spin_on_each_atom": {"HSE06": 0.105, "DD-PBE0": 0.106, "r²SCAN": 0.109, "PBEsol": 0.108, "PBEsol on the mesh": 0.113}, "spin_in_its_sphere_in_HSE06": {"s": 0.002, "p": 0.049}, "isotropic_a_MHz": {"HSE06": 0.56, "DD-PBE0": 0.1, "r²SCAN": 4.91, "PBEsol": 0.0, "PBEsol on the mesh": 0.01}, "core's_part_of_a_in_HSE06_MHz": -5.34, "axial_b_MHz": {"HSE06": 4.51, "DD-PBE0": 4.53, "r²SCAN": 4.65, "PBEsol": 4.39, "PBEsol on the mesh": 4.36}, "principal_values_in_HSE06_MHz": [9.59, -4.37, -3.52], "axis_of_b_in_HSE06": "0.40 0.19 0.90"}, {"nucleus": "¹³C", "count": 2, "place_Å": "1.52 -0.90 3.62", "from_the_nearest_atom_with_the_most_spin_Å": 4.02, "neighbours": "4 Si at 1.85 to 1.89 Å", "spin_on_each_atom": {"HSE06": 0.017, "DD-PBE0": 0.018, "r²SCAN": 0.018, "PBEsol": 0.02, "PBEsol on the mesh": 0.019}, "spin_in_its_sphere_in_HSE06": {"s": 0.002, "p": 0.009}, "isotropic_a_MHz": {"HSE06": 6.06, "DD-PBE0": 6.05, "r²SCAN": 6.59, "PBEsol": 6.01, "PBEsol on the mesh": 6.17}, "core's_part_of_a_in_HSE06_MHz": -0.83, "axial_b_MHz": {"HSE06": 1.03, "DD-PBE0": 1.07, "r²SCAN": 1.1, "PBEsol": 1.14, "PBEsol on the mesh": 1.1}, "principal_values_in_HSE06_MHz": [8.12, 5.08, 4.97], "axis_of_b_in_HSE06": "0.11 -0.16 0.98"}, {"nucleus": "²⁹Si", "count": 1, "place_Å": "3.10 1.79 1.72", "from_the_nearest_atom_with_the_most_spin_Å": 3.97, "neighbours": "4 C at 1.86 to 1.88 Å", "spin_on_each_atom": {"HSE06": 0.009, "DD-PBE0": 0.01, "r²SCAN": 0.009, "PBEsol": 0.013, "PBEsol on the mesh": 0.013}, "spin_in_its_sphere_in_HSE06": {"s": -0.001, "p": -0.005, "d": 0.006}, "isotropic_a_MHz": {"HSE06": 6.34, "DD-PBE0": 5.53, "r²SCAN": 6.02, "PBEsol": 3.62, "PBEsol on the mesh": 3.78}, "axial_b_MHz": {"HSE06": 0.21, "DD-PBE0": 0.17, "r²SCAN": 0.14, "PBEsol": 0.11, "PBEsol on the mesh": 0.11}, "principal_values_in_HSE06_MHz": [6.76, 6.22, 6.03], "axis_of_b_in_HSE06": "0.85 0.49 0.20"}, {"nucleus": "¹³C", "count": 1, "place_Å": "1.57 0.91 1.12", "from_the_nearest_atom_with_the_most_spin_Å": 2.13, "neighbours": "4 Si at 1.86 to 2.07 Å and 1 Mo at 2.13 Å", "spin_on_each_atom": {"HSE06": 0.177, "DD-PBE0": 0.179, "r²SCAN": 0.181, "PBEsol": 0.186, "PBEsol on the mesh": 0.174}, "spin_in_its_sphere_in_HSE06": {"s": 0.003, "p": 0.084}, "isotropic_a_MHz": {"HSE06": 2.17, "DD-PBE0": 1.35, "r²SCAN": 9.32, "PBEsol": 1.28, "PBEsol on the mesh": 0.78}, "core's_part_of_a_in_HSE06_MHz": -9.33, "axial_b_MHz": {"HSE06": -3.74, "DD-PBE0": -3.81, "r²SCAN": -3.75, "PBEsol": -3.85, "PBEsol on the mesh": -3.49}, "principal_values_in_HSE06_MHz": [6.6, -5.3, 5.2], "axis_of_b_in_HSE06": "0.83 0.48 0.27"}, {"nucleus": "²⁹Si", "count": 2, "place_Å": "3.08 -1.81 -0.81", "from_the_nearest_atom_with_the_most_spin_Å": 3.66, "neighbours": "4 C at 1.88 to 1.89 Å", "spin_on_each_atom": {"HSE06": 0.007, "DD-PBE0": 0.007, "r²SCAN": 0.008, "PBEsol": 0.008, "PBEsol on the mesh": 0.009}, "spin_in_its_sphere_in_HSE06": {"s": 0.001, "p": 0.003, "d": 0.001}, "isotropic_a_MHz": {"HSE06": -4.8, "DD-PBE0": -5.04, "r²SCAN": -5.42, "PBEsol": -5.54, "PBEsol on the mesh": -5.07}, "axial_b_MHz": {"HSE06": -0.75, "DD-PBE0": -0.76, "r²SCAN": -0.78, "PBEsol": -0.73, "PBEsol on the mesh": -0.8}, "principal_values_in_HSE06_MHz": [-6.31, -4.14, -3.95], "axis_of_b_in_HSE06": "0.84 -0.53 0.14"}], "agreement_between_methods": {"about": "Each is against HSE06. The overlap is 1 − Σ|s − s′|/Σ(|s| + |s′|) over all atoms, and is 1 where their spins are the same. The counts and the mean are over the shells above that have a principal value of 5 MHz or more in HSE06, and the mean is of the changes' sizes, in the principal value whose axis lies nearest to that of HSE06's largest.", "DD-PBE0": {"overlap_of_the_atoms'_spins": 0.97, "shells_with_the_same_sign_of_a": "8 of 8", "same_strongest_shell": true, "mean_change_in_the_largest_principal_value_percent": 9}, "r²SCAN": {"overlap_of_the_atoms'_spins": 0.97, "shells_with_the_same_sign_of_a": "8 of 8", "same_strongest_shell": true, "mean_change_in_the_largest_principal_value_percent": 28}, "PBEsol": {"overlap_of_the_atoms'_spins": 0.91, "shells_with_the_same_sign_of_a": "7 of 8", "same_strongest_shell": true, "mean_change_in_the_largest_principal_value_percent": 26}}, "host_crystal": {"space_group": "P6_3mc", "primitive_cell_Å": ["3.0779 0.0000 0.0000", "-1.5390 2.6655 0.0000", "0.0000 0.0000 10.0772"], "supercell_matrix": [[0, 4, 0], [2, -1, -1], [-5, -2, 0]], "nearest_image_Å": 12.3}, "run_times": ["a rough start in PBEsol or PBEsol+U, an HSE06 relaxation, and the couplings in HSE06 and then in the three other methods, and in PBEsol on a mesh, in VASP (161 atoms): 7,499 s on 16 vCPUs (Intel Xeon).", "a rough start in PBEsol or PBEsol+U and an HSE06 relaxation of the other state, in VASP (161 atoms): 3,764 s on 16 vCPUs (Intel Xeon)."]}